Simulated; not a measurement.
{"formula": "CdInAsS", "space_group": "R3m", "property": "point defect", "of": {"defect": "interstitial H"}, "method": {"name": "HSE06 supercell at one k-point, with the atoms held where r²SCAN+rVV10 left them after a search in PBEsol, and corrected for its size", "program": "VASP 6.6.1, with our DFT code for the band gap and the permittivities, and pydefect 0.10.1 for the correction", "known_error": "Hydrogen's levels were 0.09 eV from measured ones on average in eight semiconductors."}, "notes": ["Charges from +1 to −1 were calculated, in a supercell of 48 atoms whose images lie 11.2 Å apart. There, at one mean-value k-point, away from Γ, VASP relaxed twelve defect structures with PBEsol, and then, with r²SCAN+rVV10, the best at each charge that the defect held. A relaxation stops, often at its first step in the second functional, once it is predicted to gain under 4 meV more in the first or 8 meV in the second, and that gain is counted. One that runs out of steps may have up to 50 meV left. The size correction (after Kumagai and Oba) uses a static permittivity of 11.4 to 12.4 by axis.", "Only its likeliest places were calculated, so a lower one may have been missed. Only the nearest neighbours are listed, so longer bonds may be left out.", "A shallow level's depth isn't the hybrid's own, since the model takes its mass and permittivity from the study in r²SCAN."], "caution": "Some of these results are doubtful; see the notes after them.", "structure": {"cell": {"a": 4.232, "c": 20.628}, "sites": [["Cd", "3a", 0, 0, 0], ["In", "3a", 0, 0, 0.4981], ["As", "3a", 0, 0, 0.8733], ["S", "3a", 0, 0, 0.3753]], "relaxed_in": "r²SCAN+rVV10", "starting_structure": "a calculated one, made by putting other elements into a structure from the Materials Project or the Crystallography Open Database and relaxing it with the learned potential PET-OMat"}, "values": {"host_band_gap_eV": 0.91, "stable_charges": [1, 0], "transition_levels": [{"charges": "+1/0", "above_valence_band_eV": 0.91, "below_conduction_band_eV": 0.0, "kind": "shallow donor"}]}, "ground_state": {"method": "r²SCAN+rVV10", "program": "our DFT code", "energy_above_hull_meV_per_atom": 20, "magnetic_order": "none"}, "notes_on_the_results": {"notes": ["VASP then ran HSE06 on three of the defect's structures and on the perfect cell, with the atoms held. Those are the states that were stable in r²SCAN or might become so, and the hybrid hasn't tested any other charge. The valence-band top is the perfect cell's highest level, moved by r²SCAN's step from its k-point to the true top, and the gap of 0.9 eV is HSE06's by our DFT code.", "As the Fermi level rises through the gap, the defect's charge goes from +1 to 0. (+1/0) is shallow: no deeper state of its electron was found, and a hydrogen-like model with a calculated band mass of 0.089 free-electron masses binds it by under 0.01 eV. No negative state was found to be stable in the gap (though the crossing (+1/−1) lies only 0.29 eV inside the conduction band).", "Counting from the valence-band top, the study from r²SCAN+rVV10's energies, in the same gap, has (+1/0) shallow, under 0.01 eV from the conduction-band bottom by a hydrogen-like model.", "At a charge of +1, it has 1 As at 1.54 Å.", "In HSE06 some of the charge is in a band at a charge of 0, so that state is left out.", "These further numbers aren't settled. A state at a charge of 0 isn't counted, since some of the charge is in a band. If it is counted, then by HSE06's own states, at +1, 0 and −1, (+1/0) lies 0.77 eV inside the conduction band. The energy of so spread an electron depends on the cell. At its one k-point, the perfect crystal's lowest empty level lies 1.08 eV above the conduction-band bottom, and the electron gains up to 0.10 eV by exchange with itself.", "The remaining notes are on the crystal's structure and ground state.", "At its size, the gap in r²SCAN+rVV10 is typically 20 to 40% too narrow, by our tests, and can be under half the real one."]}, "run_times": {"this_property": ["Our DFT code, r²SCAN single point, 2 runs (4 atoms): 3 s (108 k-points) and 4 s (392 k-points) on 4 vCPUs.", "Our DFT code, r²SCAN single point with band energies, 4 runs (4 atoms, 242 k-points): from 5 s (bands at 19 k-points) to 9 s (bands at 150 k-points) on 4 vCPUs (Intel Xeon), summing to 28 s.", "Our DFT code, HSE06 single point with band energies (4 atoms, 196 k-points, bands at 1 k-point): 35 s on 16 vCPUs (AMD EPYC).", "Our DFT code, r²SCAN single point with band energies (4 atoms, 196 k-points, bands at 4 k-points): 7 s on 4 vCPUs (AMD EPYC).", "Our DFT code, r²SCAN DFPT Γ-point phonons, permittivity and Born charges with their ground state (4 atoms, 392 k-points, further k-points of its own for the field's response): 40 s on 16 vCPUs (AMD EPYC).", "pydefect, finite-size charge corrections, 14 runs: 2 to 3 s each on 4 vCPUs (AMD EPYC), summing to 29 s.", "Its runs, timed or not, include those on the perfect crystal, and the semilocal search for the defect's structures."]}}